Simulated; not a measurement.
{"formula": "KCdAs", "space_group": "P4/nmm", "property": "relaxed structure and formation energy", "method": {"name": "r²SCAN+rVV10", "program": "dft", "known_error": "On compounds with a large volume per atom in our tests, it missed measured formation enthalpies by 0.06 eV per atom and volumes by 1.7% on average. Its competing phases and elements may have used any of our builds. Put on one zero, their energies agreed within 0.13 meV per atom in nine of ten, but about one magnetic run in fifty ended in another state."}, "notes": ["A learned potential took the relaxation's first steps, and DFT finished it. No distortion of lower symmetry was looked for, except any that an order of spins or orbitals brings, so the crystal may be unstable against one.", "The hull is built from a list of measured and predicted phases of these elements, in the same method. Most of those were relaxed by a learned potential and then loosely by DFT, which in a few left the potential's cell as it was.", "The formation energy is relative to bcc K, hcp Cd and grey As."], "caution": "Some of these results are doubtful; see the notes after them.", "values": {"formation_energy_eV_per_atom": -0.555, "energy_above_hull_meV_per_atom": 0, "cohesive_energy_eV_per_atom": 2.33, "band_gap_eV": 0.65, "gap_is_direct": false, "least_direct_gap_eV": 0.67, "density_g_per_cm3": 4.65, "volume_Å3_per_atom": 26.95, "magnetic_order": "none", "dimensions_of_bonding": 3, "is_polar": false, "nearest_neighbours_Å": {"Cd–As": 2.8, "K–As": 3.4}, "neighbours": {"K": "5 As (4 at 3.40 and 1 at 3.46 Å) and 4 Cd at 3.57 Å", "Cd": "4 As at 2.80 Å, 4 Cd at 3.21 Å and 4 K at 3.57 Å [CdAs₄ tetrahedron]", "As": "4 Cd at 2.80 Å and 5 K (4 at 3.40 and 1 at 3.46 Å)"}, "shortest_distances_of_other_pairs_Å": {"K–K": 3.98}, "lowest_mixture_of_other_formulas": [{"formula": "K2Cd5As4", "space_group": "Cmcm", "share_of_atoms": 0.611, "formation_energy_eV_per_atom": -0.38, "structure_is_by_analogy": true}, {"formula": "K4CdAs2", "space_group": "R-3m", "share_of_atoms": 0.389, "formation_energy_eV_per_atom": -0.532, "structure_is_from": "the Materials Project"}], "energy_above_that_mixture_meV_per_atom": -116}, "structure": {"origin_choice": 2, "cell": {"a": 4.538, "c": 7.852}, "sites": [["K", "2c", 0.25, 0.25, 0.3506], ["Cd", "2a", 0.75, 0.25, 0], ["As", "2c", 0.25, 0.25, 0.7919]], "relaxed_in": "r²SCAN+rVV10", "before_relaxation": {"source": "a calculated one from the Materials Project", "space_group": "P4/nmm", "origin_choice": 2, "cell": {"a": 4.577, "c": 7.917}, "sites": [["K", "2c", 0.25, 0.25, 0.3485], ["Cd", "2a", 0.75, 0.25, 0], ["As", "2c", 0.25, 0.25, 0.7937]]}}, "notes_on_the_results": {"notes": ["With a gap as narrow as this crystal's, r²SCAN+rVV10 can put the wrong valley lowest, as it does in Ge.", "Through its 4 As, Cd shares edges with 4 Cd, and corners with 4 Cd (Cd–As–Cd 108°). That count leaves out K.", "Another structure of this formula, one built by analogy with a form of NaCdAs, in space group Pnma, lies 14 meV per atom above the crystal.", "The relaxed crystal is itself among the listed phases, one from the Materials Project, and the Materials Project or the COD lists a sample in its space group.", "No moments survive from a start with parallel spins.", "The band gap is indirect, from Z to Γ. The least direct gap lies at Γ.", "At its size, the gap in r²SCAN+rVV10 is typically 20 to 40% too narrow, by our tests, and can be under half the real one."]}, "run_times": {"relaxation_and_ground_state": ["r²SCAN+rVV10 single point, 3 runs (6 atoms): from 5 s (75 k-points, spin-polarised) to 6 s (256 k-points) on 4 vCPUs (AMD EPYC), summing to 16 s.", "r²SCAN+rVV10 relaxation (6 atoms, 128 k-points, 5 steps): 12 s on 4 vCPUs (AMD EPYC).", "r²SCAN+rVV10 single point with band energies, 4 runs (6 atoms, 128 k-points): from 5 s (bands at 13 k-points) to 12 s (bands at 98 k-points) on 4 vCPUs, summing to 28 s.", "Together these used 3.7 vCPU-minutes."]}}